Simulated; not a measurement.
{"formula": "MgZrNi", "space_group": "Cmcm", "property": "orbital make-up of the electronic states", "method": {"name": "r²SCAN, with Löwdin's projections of the states", "program": "our DFT code", "known_error": "In our tests on 61 crystals, our DFT code and VASP agreed within 0.05 eV on a centre and 1 point on a share nine times in ten, but another choice of orbitals often changes a share by 10 to 60% of itself, and typically moves a centre by 0.1 eV, or by 0.3 for an early metal's d and 0.7 for a metal's p."}, "notes": ["Our DFT code projects the states on free atoms' orbitals, made orthogonal by Löwdin's method, and our own script averages over energy, so counts and shares are approximate.", "A shell's centre is the mean energy of the middle 80% of its filled states, over all its element's atoms, and its marks are the means around their 10% and 90% points. Its count includes its share of the bonds, so a formally empty shell has one too.", "Energies are from the Fermi level, and states are counted down to −12 eV, or −17 for Zr 4d. A shell may have gaps between its marks, so its centre is a mean and needn't be a level. Weight in a distant band can pull a mark far out, and the centre too.", "Densities of states are of both spins, and are converged to about 5%, except beside narrow peaks and in dips. Those at the Fermi level are averaged over about 0.1 eV, so beside a steep edge they take in its tail.", "The rest of the states lies in shells that aren't named, such as most elements' outer s, or in no orbital, as between the atoms. Most metals' empty p shells aren't projected on, so their neighbours' counts and shares take in part of that weight."], "structure": {"cell": {"a": 3.276, "b": 16.929, "c": 4.007}, "sites": [["Mg", "4c", 0, 0.2019, 0.25], ["Zr", "4c", 0, 0.4186, 0.25], ["Ni", "4c", 0, 0.0455, 0.25]], "relaxed_in": "r²SCAN", "starting_structure": "a calculated one from the Alexandria database"}, "values": {"filled_shells": {"Zr 4d": {"electrons_per_atom": 3.3, "centre_eV": -2.2, "lower_mark_eV": -4.1, "upper_mark_eV": -0.4}, "Ni 3d": {"electrons_per_atom": 8.8, "centre_eV": -2.39, "lower_mark_eV": -3.5, "upper_mark_eV": -1.3}}, "states_at_the_fermi_level_per_eV_per_atom": 0.48, "mean_states_per_eV_per_atom_in_ranges_from_the_fermi_level": {"−1.5 to 0 eV": 0.69, "−0.3 to 0 eV": 0.5, "0 to 0.3 eV": 0.48, "0 to 1.5 eV": 0.74}, "shares_at_the_fermi_level_percent": {"Zr 4d": 51, "Ni 3d": 17, "the rest": 32}, "states_at_the_fermi_level_per_eV_per_atom_of_its_element": {"Zr 4d": 0.73, "Ni 3d": 0.24}}, "ground_state": {"method": "r²SCAN", "program": "our DFT code", "energy_above_hull_meV_per_atom": 9, "magnetic_order": "none"}, "notes_on_the_results": {"notes": ["Within 1.5 eV of the Fermi level the density of states, per eV and atom and averaged over about 0.1 eV, is highest (1.17) at +0.85 eV. Within 1.5 eV of the Fermi level it is lowest (0.48) at the Fermi level.", "The remaining notes are on the crystal's structure and ground state.", "The crystal's relaxation began in space group P2_1/m with 6 atoms in the primitive cell, and ended within 0.03 Å of the higher symmetry of space group Cmcm."]}, "run_times": {"this_property": ["Our DFT code, r²SCAN single point with density of states (6 atoms, 495 k-points, 2,560-point k-mesh for the density of states): 20 s on 16 vCPUs (AMD EPYC)."]}}